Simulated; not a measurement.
{"formula": "La2Pt4Sb3As", "space_group": "P-4m2", "property": "Bader charges", "method": {"name": "r²SCAN, with Bader's analysis of the density", "program": "our DFT code", "known_error": "In our tests on over 100 crystals, our DFT code's and VASP's mean charges of an element differed by 0.01 e in the median, and by about 0.3 e at most, in perchlorates, where our DFT code's match a calculation with all the electrons."}, "notes": ["Sites are numbered by element in the order of the structure's list, and are given only where an element's atoms differ by 0.05 e or more.", "A Bader charge is not an oxidation state: in a salt it's usually smaller, and in an alloy it also counts how the atoms share the space.", "Our own script averages the atoms' charges, and gives any maximum of the density on a bond between two like atoms of a non-metal or metalloid to those atoms.", "Electrons between the atoms, as in an electride, count as an atom's unless the density has a maximum there.", "The values leave out spin–orbit coupling."], "values": {"mean_charges_e": {"La": 1.66, "Pt": -1.04, "Sb": 0.32, "As": -0.12}, "charges_of_unlike_sites_e": {"Pt1": -1.01, "Pt2": -1.01, "Pt3": -1.07}, "mean_basin_volumes_Å3": {"La": 22.6, "Pt": 23.7, "Sb": 21.2, "As": 19.3}}, "structure": {"cell": {"a": 4.68, "c": 10.164}, "sites": [["La", "2g", 0, 0.5, 0.2487], ["Pt", "1a", 0, 0, 0], ["Pt", "1b", 0.5, 0.5, 0], ["Pt", "2g", 0, 0.5, 0.6138], ["Sb", "1c", 0.5, 0.5, 0.5], ["Sb", "2g", 0, 0.5, 0.8706], ["As", "1d", 0, 0, 0.5]], "relaxed_in": "r²SCAN", "starting_structure": "a calculated one from the Alexandria database"}, "ground_state": {"method": "r²SCAN", "program": "our DFT code", "energy_above_hull_meV_per_atom": 54, "magnetic_order": "none"}, "run_times": {"this_property": ["Our DFT code, r²SCAN single point with Bader charges (10 atoms, 384 k-points): 66 s on 4 vCPUs (Intel Xeon)."]}}